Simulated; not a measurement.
{"material": "amorphous SiO₂/largely crystalline HfO₂ with an oxide layer of 50% Nb and 50% W", "family": "dipole layers between amorphous silica and largely crystalline hafnia", "design": {"dopant": "W", "codopant": "Nb", "share": 50}, "added_cations_1e14_per_cm2": {"Nb": 3.63, "W": 3.63}, "method": "Learned potentials made this structure. NEP89 quenched the two films, and PET-MAD relaxed them, and then, with every mass set to 25 u, melted the middle of the stack at 5000 K, held it at 3200 K for 4.5 ps, cooled it to 1400 K in 9 ps and then to 100 K, and relaxed it. r²SCAN at 500 eV (PAW, Γ point, dipole correction) then relaxed it for up to 12 steps, towards 0.12 eV/Å. Atoms tagged 0 stayed where the potentials put them, and those tagged 2 moved as one body. The undoped stacks' and crystalline oxides' values were calculated beforehand in the DFT code, with the same PAW files. A threshold shift is the vacuum step of a blank, which is the same stack with a layer of HfO₂, less this stack's.", "check_against_measurements": "This method missed its check: for six elements, differences between mean shifts were 0.32 V off, where 0.25 was allowed and predicting no change gives 0.44. That supports a large change's direction, and not its size. The other quantities are unchecked. No measured shift was compared for Nb. No measured shift was compared for W.", "limits": "There is no silicon channel, gate metal or fixed charge, and the layer was put at the interface by hand. The potentials have no explicit long-range electrostatics. PET-MAD's energies favour large dipoles more than r²SCAN's do, so it probably exaggerates differences between layers. The slab's free faces can set its gap. The melt's height is fixed by an assumed volume for each oxide, which the added thickness mostly repeats.", "note": "This is one small glass. Its step scatters from glass to glass by 0.6 to 1.2 V, depending on the layer, so only the mean of many is a prediction. A state's shares are as the DFT code divides it among the atoms, and another division would give other shares.", "zero_of_the_shifts": "The blank only adds HfO₂ to HfO₂, which should shift nothing, yet its vacuum step lies 0.26 ± 0.05 V from that of the stack with no layer, for an unknown cause. So the zero of these shifts is unsure by about that much, and those from the blank were mostly more negative than the measured ones. This layer's mean shift is negative from the blank and positive from the stack with no layer, so the calculation doesn't show which way it moves a threshold.", "threshold_shift_of_all_cells_V": {"mean": -0.251, "standard_error": 0.067, "cells": 125, "mean_from_the_stack_with_no_layer": 0.015}, "r2SCAN": {"vacuum_step_hafnia_less_silica_eV": -1.456, "slab_gap_eV": 3.06, "highest_filled_state_shares": {"O": 0.95, "Si": 0.0, "Hf": 0.04, "Nb": 0.0, "W": 0.0}, "lowest_empty_state_shares": {"O": 0.36, "Si": 0.01, "Hf": 0.01, "Nb": 0.2, "W": 0.42}, "threshold_shift_V": -0.167, "largest_force_left_eV_per_angstrom": 0.071, "dopants": {"Nb": {"effective_coordination_number": 4.19, "oxygen_bond_angstrom": 1.885, "share_of_its_oxygens_on_Si": 0.35, "share_of_its_oxygens_on_Hf": 0.06}, "W": {"effective_coordination_number": 4.96, "oxygen_bond_angstrom": 1.865, "share_of_its_oxygens_on_Si": 0.2, "share_of_its_oxygens_on_Hf": 0.35}}, "Si_O_Si_bridges": 43, "oxygens_on_one_Si": 11, "O_O_bonds": 0}, "structure_from_the_learned_potentials": {"cell_angstrom": [10.5, 10.5, 30.0], "elements": "O Si O Si O O O Si Si Si Si O O O O O O O Si O O O O O O O O Si Si O O O Si Si Si Si O O O O O Si O Si Si O O Si O O O Si Si Si O O Si O O O O O O O O O O Si Si O O Si O O O O Hf O Hf O Hf O O O O O O O Hf O O O O Hf O Hf Hf Hf Hf Hf O O O O O O O O Hf Hf O O O O O O O O Hf Hf O O Hf O Hf O O Hf O Hf O Hf O O Hf O Hf O Hf Hf O Hf O O O O O O O O O Nb Nb O Nb O O Nb O O O O O O O W O W W W O O O O", "tags": "111000110111011110001100110111010010110011110001111000000001000001000001122112111111121221121221221122221211112111222112122222222112112122121122111111111111111111111111111111", "positions_angstrom": [[6.786, 5.945, 13.068], [7.354, 2.91, 15.722], [6.266, 2.788, 9.426], [8.991, 2.382, 6.299], [5.299, 9.043, 7.198], [9.316, 6.219, 5.213], [0.157, 8.051, 19.07], [7.86, 0.739, 11.948], [4.609, 7.704, 7.781], [1.656, 3.265, 10.874], [6.618, 4.066, 10.37], [1.864, 9.906, 9.757], [9.418, 9.768, 7.561], [2.365, 1.784, 10.641], [6.931, 5.413, 9.524], [2.294, 7.369, 10.542], [3.981, 5.437, 9.588], [3.86, 3.095, 8.087], [1.38, 1.75, 6.658], [6.755, 5.609, 5.206], [2.444, 4.02, 12.078], [4.601, 7.864, 9.389], [10.026, 8.776, 5.212], [5.055, 3.831, 5.947], [0.077, 3.428, 11.222], [8.029, 1.091, 10.356], [8.08, 2.36, 7.653], [3.84, 6.847, 10.391], [9.336, 4.49, 11.325], [9.148, 5.169, 12.791], [10.437, 7.407, 7.411], [7.992, 3.624, 11.099], [5.292, 5.45, 5.879], [2.692, 6.386, 6.23], [2.552, 0.781, 9.341], [8.342, 5.941, 8.839], [4.548, 6.704, 11.821], [9.443, 5.498, 9.991], [0.071, 2.704, 6.572], [8.96, 0.892, 5.595], [1.852, 4.062, 9.498], [1.303, 8.647, 10.52], [6.755, 6.314, 17.371], [8.086, 5.554, 14.087], [9.948, 10.167, 6.063], [8.339, 5.241, 7.398], [8.464, 3.611, 5.38], [7.332, 1.648, 8.961], [7.387, 4.246, 14.828], [8.313, 9.651, 12.129], [3.96, 0.81, 15.836], [4.161, 2.634, 6.564], [5.199, 0.071, 7.713], [8.218, 5.172, 5.779], [0.951, 0.298, 6.06], [2.693, 2.35, 5.893], [10.4, 7.28, 5.78], [2.547, 5.174, 7.323], [3.906, 0.121, 8.692], [10.353, 8.408, 9.833], [8.208, 7.57, 8.68], [5.4, 6.366, 7.246], [3.919, 6.022, 5.196], [6.625, 0.3, 8.421], [1.715, 1.569, 8.222], [5.49, 4.268, 11.501], [4.995, 1.237, 6.587], [9.597, 8.398, 8.411], [3.162, 4.442, 8.651], [3.12, 7.67, 7.124], [1.366, 6.71, 5.378], [5.34, 5.484, 12.585], [1.027, 2.751, 17.386], [1.873, 9.746, 24.8], [1.874, 6.248, 24.804], [0.084, 4.476, 19.19], [4.177, 4.325, 20.688], [1.871, 2.745, 24.8], [6.853, 9.801, 19.192], [7.916, 4.555, 19.18], [4.251, 1.066, 20.601], [2.587, 4.781, 19.556], [2.947, 2.626, 20.868], [5.126, 6.247, 21.068], [2.622, 7.635, 19.616], [4.278, 4.498, 22.79], [5.584, 8.074, 19.255], [9.528, 4.503, 22.789], [3.024, 7.996, 24.376], [8.069, 6.315, 20.954], [0.204, 9.648, 21.116], [9.531, 7.996, 22.791], [9.568, 5.5, 15.2], [3.02, 0.996, 24.373], [6.799, 0.998, 22.987], [1.202, 6.223, 19.198], [0.438, 9.746, 23.271], [5.689, 6.247, 23.275], [4.231, 8.183, 20.666], [9.303, 7.975, 20.635], [9.524, 1.002, 22.788], [1.553, 4.498, 22.986], [9.564, 9.75, 24.739], [9.562, 2.75, 24.74], [5.448, 4.431, 19.197], [9.566, 6.248, 24.746], [8.215, 2.68, 20.813], [0.2, 6.284, 21.064], [1.434, 9.606, 19.307], [9.234, 4.486, 20.69], [6.803, 4.499, 22.984], [2.201, 10.116, 17.406], [0.189, 2.78, 21.139], [0.525, 0.952, 19.345], [4.274, 0.997, 22.79], [7.125, 6.247, 24.803], [4.315, 9.748, 24.748], [3.094, 1.846, 18.462], [6.868, 2.735, 19.2], [8.27, 0.998, 24.372], [5.478, 9.828, 21.134], [4.315, 6.245, 24.744], [8.274, 7.997, 24.374], [1.558, 7.997, 22.984], [3.02, 4.495, 24.374], [7.122, 2.75, 24.801], [6.805, 7.996, 22.986], [5.685, 2.749, 23.274], [7.124, 9.746, 24.801], [9.383, 0.965, 20.611], [8.124, 0.958, 18.975], [5.686, 9.746, 23.275], [8.167, 9.685, 20.752], [9.964, 7.459, 13.821], [0.435, 2.748, 23.271], [5.594, 0.948, 19.106], [8.272, 4.498, 24.374], [1.549, 0.997, 22.984], [1.422, 2.895, 19.47], [0.437, 6.248, 23.274], [5.511, 2.72, 21.105], [6.656, 6.163, 19.429], [4.28, 8.003, 22.793], [4.312, 2.747, 24.742], [6.334, 1.813, 15.008], [8.955, 1.563, 12.872], [6.316, 0.822, 12.59], [6.921, 2.966, 17.232], [4.223, 9.816, 13.99], [9.969, 10.217, 14.419], [2.988, 3.238, 15.714], [10.166, 1.719, 14.416], [9.88, 9.059, 13.045], [1.135, 6.172, 17.117], [2.643, 4.105, 13.961], [3.01, 9.97, 20.483], [1.565, 8.208, 15.229], [3.055, 9.358, 15.763], [7.661, 7.02, 15.04], [9.62, 7.751, 16.553], [1.27, 1.014, 15.451], [0.966, 9.123, 12.039], [3.875, 2.12, 13.446], [8.086, 7.842, 18.855], [1.675, 5.597, 14.51], [0.43, 6.664, 15.54], [4.146, 8.261, 16.456], [7.777, 7.657, 16.766], [5.012, 0.958, 14.024], [2.409, 1.81, 16.723], [8.903, 2.293, 15.623], [0.831, 3.036, 13.929], [4.336, 4.948, 13.762], [7.027, 9.264, 17.016]]}, "structure_after_r2SCAN": {"cell_angstrom": [10.5, 10.5, 30.0], "elements": "O Si O Si O O O Si Si Si Si O O O O O O O Si O O O O O O O O Si Si O O O Si Si Si Si O O O O O Si O Si Si O O Si O O O Si Si Si O O Si O O O O O O O O O O Si Si O O Si O O O O Hf O Hf O Hf O O O O O O O Hf O O O O Hf O Hf Hf Hf Hf Hf O O O O O O O O Hf Hf O O O O O O O O Hf Hf O O Hf O Hf O O Hf O Hf O Hf O O Hf O Hf O Hf Hf O Hf O O O O O O O O O Nb Nb O Nb O O Nb O O O O O O O W O W W W O O O O", "tags": "111000110111011110001100110111010010110011110001111000000001000001000001122112111111121221121221221122221211112111222112122222222112112122121122111111111111111111111111111111", "positions_angstrom": [[6.937, 5.979, 12.935], [7.669, 2.884, 15.442], [6.33, 2.714, 9.477], [8.991, 2.382, 6.299], [5.299, 9.043, 7.198], [9.316, 6.219, 5.213], [0.603, 7.967, 18.742], [8.145, 0.554, 11.767], [4.609, 7.704, 7.781], [1.732, 3.185, 10.834], [6.714, 4.008, 10.371], [1.818, 9.815, 9.508], [9.418, 9.768, 7.561], [2.347, 1.665, 10.631], [6.968, 5.378, 9.542], [2.328, 7.383, 10.577], [3.974, 5.43, 9.597], [3.86, 3.095, 8.087], [1.38, 1.75, 6.658], [6.755, 5.609, 5.206], [2.662, 3.918, 11.943], [4.614, 7.854, 9.388], [10.026, 8.776, 5.212], [5.055, 3.831, 5.947], [0.176, 3.401, 11.212], [8.264, 1.023, 10.209], [8.08, 2.36, 7.653], [3.863, 6.839, 10.398], [9.452, 4.47, 11.212], [9.308, 5.245, 12.615], [10.437, 7.407, 7.411], [8.11, 3.579, 11.068], [5.292, 5.45, 5.879], [2.692, 6.386, 6.23], [2.53, 0.723, 9.298], [8.342, 5.941, 8.839], [4.616, 6.68, 11.806], [9.519, 5.452, 9.878], [0.071, 2.704, 6.572], [8.96, 0.892, 5.595], [1.862, 4.002, 9.467], [1.33, 8.654, 10.449], [7.248, 6.279, 17.018], [8.289, 5.597, 13.897], [9.948, 10.167, 6.063], [8.339, 5.241, 7.398], [8.464, 3.611, 5.38], [7.395, 1.608, 8.942], [7.65, 4.263, 14.626], [8.511, 9.452, 11.929], [4.4, 0.673, 15.564], [4.161, 2.634, 6.564], [5.199, 0.071, 7.713], [8.218, 5.172, 5.779], [0.951, 0.298, 6.06], [2.693, 2.35, 5.893], [10.4, 7.28, 5.78], [2.547, 5.174, 7.323], [3.906, 0.121, 8.692], [10.36, 8.34, 9.84], [8.208, 7.57, 8.68], [5.4, 6.366, 7.246], [3.919, 6.022, 5.196], [6.625, 0.3, 8.421], [1.715, 1.569, 8.222], [5.589, 4.238, 11.484], [4.995, 1.237, 6.587], [9.597, 8.398, 8.411], [3.162, 4.442, 8.651], [3.12, 7.67, 7.124], [1.366, 6.71, 5.378], [5.487, 5.489, 12.521], [1.419, 2.56, 17.1], [2.334, 9.681, 24.447], [2.335, 6.183, 24.451], [0.541, 4.392, 18.859], [4.634, 4.274, 20.341], [2.332, 2.681, 24.447], [7.283, 9.758, 18.898], [8.367, 4.484, 18.836], [4.669, 1.007, 20.241], [3.042, 4.699, 19.212], [3.399, 2.58, 20.563], [5.589, 6.185, 20.718], [3.072, 7.561, 19.294], [4.739, 4.434, 22.438], [6.025, 8.01, 18.896], [9.988, 4.439, 22.436], [3.484, 7.932, 24.023], [8.517, 6.257, 20.589], [0.668, 9.563, 20.78], [9.992, 7.931, 22.438], [9.829, 5.501, 15.008], [3.481, 0.932, 24.02], [7.26, 0.934, 22.634], [1.659, 6.143, 18.873], [0.898, 9.681, 22.918], [6.149, 6.183, 22.922], [4.693, 8.115, 20.318], [9.752, 7.912, 20.296], [9.985, 0.938, 22.435], [2.014, 4.434, 22.633], [10.025, 9.685, 24.386], [10.023, 2.686, 24.387], [5.892, 4.387, 18.85], [10.027, 6.183, 24.393], [8.679, 2.62, 20.491], [0.65, 6.21, 20.726], [1.885, 9.502, 19.008], [9.684, 4.428, 20.343], [7.264, 4.434, 22.632], [2.673, 10.0, 17.107], [0.647, 2.71, 20.8], [0.978, 0.858, 19.037], [4.735, 0.933, 22.437], [7.586, 6.183, 24.45], [4.776, 9.684, 24.395], [3.525, 1.683, 18.211], [7.307, 2.668, 18.904], [8.73, 0.934, 24.019], [5.944, 9.767, 20.769], [4.776, 6.181, 24.391], [8.735, 7.932, 24.022], [2.019, 7.932, 22.631], [3.481, 4.431, 24.021], [7.582, 2.685, 24.448], [7.266, 7.932, 22.633], [6.145, 2.684, 22.921], [7.585, 9.682, 24.448], [9.834, 0.895, 20.273], [8.567, 0.899, 18.658], [6.147, 9.682, 22.922], [8.63, 9.626, 20.437], [10.454, 7.358, 13.517], [0.896, 2.684, 22.918], [6.031, 0.891, 18.77], [8.733, 4.434, 24.021], [2.01, 0.932, 22.631], [1.876, 2.826, 19.172], [0.898, 6.184, 22.922], [5.961, 2.66, 20.743], [7.104, 6.093, 19.062], [4.741, 7.939, 22.44], [4.772, 2.683, 24.39], [6.663, 1.8, 14.706], [9.344, 1.275, 12.66], [6.62, 0.706, 12.376], [7.252, 2.891, 16.95], [4.557, 9.703, 13.669], [10.097, 10.028, 14.456], [3.328, 3.005, 15.472], [10.486, 1.525, 14.246], [10.065, 9.013, 12.963], [1.482, 6.09, 16.839], [2.956, 3.931, 13.81], [3.47, 9.885, 20.164], [1.977, 8.083, 14.957], [3.49, 9.188, 15.392], [8.04, 7.129, 14.715], [10.04, 7.788, 16.249], [1.655, 0.778, 15.179], [1.096, 9.334, 11.917], [4.206, 2.031, 13.181], [8.527, 7.833, 18.519], [1.928, 5.409, 14.306], [0.771, 6.568, 15.257], [4.584, 8.095, 16.082], [8.211, 7.698, 16.475], [5.326, 0.875, 13.801], [2.762, 1.55, 16.497], [9.218, 2.282, 15.33], [1.161, 2.806, 13.741], [4.572, 4.898, 13.737], [7.443, 9.295, 16.713]]}, "run_times": ["melt and quench of 2 cells with the learned potential PET-MAD, 64 runs (174 atoms): 2,181 to 5,642 s each on 4 vCPUs (AMD EPYC, Intel Xeon).", "r²SCAN relaxation, 128 runs (174 atoms): 111 to 949 s each on 16 vCPUs (AMD EPYC, Intel Xeon).", "HSE06 single point, 4 runs (174 atoms): 442 to 530 s each on 16 vCPUs (AMD EPYC)."]}